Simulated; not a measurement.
{"property": "hyperfine couplings of a paramagnetic defect, as ESR and ENDOR would see them", "host": "rock-salt MgO", "formula": "MgO", "defect": "Na on a site of Mg next to Na on a site of Mg", "symbol": "Na_Mg–Na_Mg", "charge": 0, "spin_S": "1", "method": "Every coupling is calculated by DFT, and not measured, in the plane-wave PAW program VASP 6.6.1 (a patched build), with the tensors as in Szász, Hornos, Marsman and Gali (Phys. Rev. B 88, 075202). Each is under its method's name: the screened hybrid HSE06; DD-PBE0, an unscreened hybrid with a share of 1/ε∞ = 0.333 of exact exchange (with ε∞ from r²SCAN in our DFT code); the meta-GGA r²SCAN; or the GGA PBEsol. With less exact exchange a trapped carrier tends to spread further. The cell has 160 sites, on r²SCAN's lattice from our DFT code, with the Γ point alone, a cutoff of 405 eV and the PAW files Mg_pv, Na_pv and O. The starting structure and the spin came from an earlier search over sites, shapes and spins, in r²SCAN and HSE06 in our DFT code. HSE06 relaxed it at that spin, aiming at forces under 0.05 eV/Å. Each method was then made self-consistent at that one structure and spin, from HSE06's orbitals. The contact term includes VASP's perturbative term for the core's polarisation at O, which VASP finds with a GGA's potential in every method. It leaves out the frozen core's polarisation at Mg and Na. No zero-field splitting is given, since this method can't give one for spins on heavier atoms or on separate anions. The calculation is scalar-relativistic, with no spin–orbit coupling, and so has no g shift and no orbital term. It has no vibrations either. Nuclear spins, moments and abundances are from EasySpin's table, after Stone (IAEA INDC(NDS)-0658 and 0650).", "lab_check": "For nuclei other than transition-metal guests' own, the method passed its check against 73 measured couplings of 45 centres: HSE06's median error in a coupling's size was 7%, with 65 within 30%. DD-PBE0's was 7%, r²SCAN's 10% and PBEsol's 19%. HSE06's median error in 16 measured quadrupole couplings' sizes was 8%, and 58 of 71 centres had the point group of their source's model. Signs weren't checked, and many of the measured values were read from abstracts or from others' tables. Another 8 measured centres have no finished calculation.", "known_error": "In tests in HSE06 on a few centres, the largest coupling of the atom with the most spin changed by up to 7% in a cell twice as large (5 centres, in SiC, AlN, Si₃N₄ and HfO₂), by up to 3% with a higher cutoff and finer grids (9 centres), and by under 1% when relaxed further (10). In the first two of those tests, weaker couplings changed by up to 11% and 6%. All of those were at the Γ point. For five more centres in smaller cells of InGaZnO₄, In₂O₃ and ZnO, three of them at a mean-value point, the higher cutoff and finer grids changed none by over 4%. In narrower gaps the spin reaches further, and the errors are larger: for Se⁺ in Si, in PBEsol, 512 sites on a mesh changed the nearest Si's coupling by about 20%, and a weaker one by over a factor of two. Each PAW file was tested on a few small radicals or free ions, against all-electron X2C in PySCF in the same functional, with the coupling's operator by our own code. Each isotope below has VASP's error in a for the worst test with s-like spin, and for the worst with pure p or d spin, whose a comes from polarisation alone, where there was such a test. Those errors are percentages of the all-electron HSE06 value, and a positive one lies on the side away from zero. With p or d spin, much of r²SCAN's and PBEsol's difference from HSE06 in a is this error in the core's treatment, so b and the atoms' spins compare the functionals more fairly. The field gradients weren't tested in that way. Quadrupole couplings of B, Zn, Ga, Ge and In may be somewhat off. Searching 61 defects again, with three times the random moves, found a lower state at 7 of their 183 stable charges (4%).", "definitions": "Couplings are for H = S·A·I, with the state's whole spin S, and include the sign of the isotope's magnetic moment. The isotropic part a is the contact term. The axial part b is half of the dipolar principal value of largest size, so an axial tensor has a + 2b along its axis and a − b across it. At g = 2, 28.0 MHz splits a line by 1 mT. Vzz is the electric field gradient's principal value of largest size, and η is |Vxx − Vyy|/|Vzz|. In the methods other than HSE06, b and Vzz are from the principal values whose axes lie nearest to HSE06's. An atom's spin is the net spin, in electrons, of all the space that is nearer to it than to any other atom, so a vacancy's is shared among its neighbours. The parts by angular momentum are those within its PAW sphere, which misses much of a diffuse orbital and can take in some of a neighbour's. Places are in Å from the defect's middle. They and the axes are in the Cartesian frame of the primitive cell below. A small v is a vacancy.", "notes": ["DD-PBE0 gathers the spin more tightly, and has a force of 0.2 eV/Å at this structure. In a host that screens so weakly HSE06 can still spread a hole too far.", "In PBEsol a level is partly filled, or a filled one lies above an empty one, so there the state isn't a gapped ground state at this spin."], "structure_in_HSE06": {"in_words": "One Na lies on a 6-fold site of Mg, with 6 O at 2.20 to 2.30 Å. One Na lies on a 6-fold site of Mg, with 6 O at 2.19 to 2.30 Å. Those two atoms are 3.04 Å apart.", "atoms_as_element_x_y_z_spin": ["Na 0.00 -1.08 1.07 0.01", "Na 0.00 1.08 -1.07 0.01", "O 2.19 1.03 -1.03 0.03", "O -2.19 -1.03 1.03 0.03", "O -2.19 1.03 -1.03 0.03", "O 2.19 -1.03 1.03 0.03", "O 0.00 3.28 -1.06 0.00", "O 0.00 -1.06 3.28 0.00", "O 0.00 1.06 -3.28 0.00", "O 0.00 -3.28 1.06 0.00", "O 0.00 1.22 1.22 0.67", "O 0.00 -1.22 -1.22 0.67", "Mg 0.00 3.15 -3.15 0.00", "Mg 0.00 -3.15 3.15 0.00", "Mg -2.09 1.06 -3.14 0.00", "Mg 2.09 -1.06 3.14 0.00", "O -0.01 3.09 3.09 0.22", "O 0.01 -3.09 -3.09 0.22"]}, "spin_on_all_atoms_by_element": {"HSE06": {"Mg": -0.04, "Na": 0.02, "O": 2.02}, "DD-PBE0": {"Mg": -0.04, "Na": 0.02, "O": 2.02}, "r²SCAN": {"Mg": -0.05, "Na": 0.01, "O": 2.03}, "PBEsol": {"Mg": -0.03, "Na": 0.01, "O": 2.02}}, "isotopes": {"²³Na": {"I": "3/2", "γ/2π_MHz/T": 11.269, "Q_barn": 0.104, "natural_abundance_percent": 100.0, "tests_on_radicals": {"with s-like spin": {"all_electron_a_in_HSE06_MHz": 877, "VASP's_error_percent": {"HSE06": -3, "r²SCAN": -13, "PBEsol": -3}}}}, "¹⁷O": {"I": "5/2", "γ/2π_MHz/T": -5.774, "Q_barn": -0.0256, "natural_abundance_percent": 0.038, "tests_on_radicals": {"with s-like spin": {"all_electron_a_in_HSE06_MHz": -275, "VASP's_error_percent": {"HSE06": 3, "r²SCAN": 15, "PBEsol": 6}}, "with pure p spin": {"all_electron_a_in_HSE06_MHz": -58.8, "VASP's_error_percent": {"HSE06": 5, "r²SCAN": 69, "PBEsol": 19}}, "VASP's_error_in_b_in_HSE06_percent": 2}}, "²⁵Mg": {"I": "5/2", "γ/2π_MHz/T": -2.608, "Q_barn": 0.199, "natural_abundance_percent": 10.0, "tests_on_radicals": {"with s-like spin": {"all_electron_a_in_HSE06_MHz": -177, "VASP's_error_percent": {"HSE06": 0, "r²SCAN": -6, "PBEsol": 0}}, "VASP's_error_in_b_in_HSE06_percent": 1}}}, "about_the_shells": "No symmetry was imposed on the runs. The approximate point group has those of the crystal's operations that keep the nearby atoms within 0.07 Å (0.2 Å in a flexible network, if its bonds match), and the main spins and their couplings within 15%, in HSE06 or on a mesh if one was run. Spins and tensors are averaged over it, since the supercell and its k-point often have less symmetry than the defect. Where they split like nuclei by more than that, the group found is too low. A shell is the nuclei of one element that lie about as far from the defect's middle and whose principal values match within about 5% of the largest, by symmetry or by chance. Its values are their mean, and its place, neighbours and axis are those of one of them. Only the defect's own atoms, those with the most spin and the most strongly coupled are given, and none that lies nearly as close to the defect's image in the next cell. The values are for one frozen structure, whose spin can be gathered on fewer atoms than ESR finds. A real centre that hops or tunnels between like distortions shows their average, and one on another of the host's sites may differ.", "approximate_point_group": "D2h", "shells": [{"nucleus": "²³Na", "count": 2, "role": "the defect's own", "place_Å": "0.00 -1.08 1.07", "from_the_nearest_atom_with_the_most_spin_Å": 2.3, "neighbours": "6 O at 2.20 to 2.30 Å", "spin_on_each_atom": {"HSE06": 0.009, "DD-PBE0": 0.011, "r²SCAN": 0.006, "PBEsol": 0.003}, "spin_in_its_sphere_in_HSE06": {"s": -0.002, "p": 0.002}, "isotropic_a_MHz": {"HSE06": -6.19, "DD-PBE0": -4.58, "r²SCAN": -6.51, "PBEsol": -4.94}, "axial_b_MHz": {"HSE06": -1.49, "DD-PBE0": -1.67, "r²SCAN": -1.04, "PBEsol": -0.45}, "principal_values_in_HSE06_MHz": [-9.17, -5.36, -4.04], "axis_of_b_in_HSE06": "1.00 0.00 0.00", "quadrupole_coupling_eQVzz/h_MHz": {"HSE06": -3.74, "DD-PBE0": -4.21, "r²SCAN": -2.58, "PBEsol": -1.65}, "η_in_HSE06": 0.78}, {"nucleus": "¹⁷O", "count": 2, "role": "the one with the most spin in HSE06", "place_Å": "0.00 -1.22 -1.22", "neighbours": "4 Mg at 2.05 to 2.19 Å and 2 Na at 2.30 Å", "spin_on_each_atom": {"HSE06": 0.666, "DD-PBE0": 0.736, "r²SCAN": 0.509, "PBEsol": 0.378}, "spin_in_its_sphere_in_HSE06": {"s": 0.009, "p": 0.545}, "isotropic_a_MHz": {"HSE06": -16.5, "DD-PBE0": -19.4, "r²SCAN": -28.2, "PBEsol": -5.96}, "core's_part_of_a_in_HSE06_MHz": 42.7, "axial_b_MHz": {"HSE06": -50.8, "DD-PBE0": -55.8, "r²SCAN": -38.9}, "principal_values_in_HSE06_MHz": [-118, 34.4, 34.2], "axis_of_b_in_HSE06": "0.00 0.71 0.71", "quadrupole_coupling_eQVzz/h_MHz": {"HSE06": -13.0, "DD-PBE0": -14.5, "r²SCAN": -9.47, "PBEsol": -4.41}, "η_in_HSE06": 0.08}, {"nucleus": "¹⁷O", "count": 2, "place_Å": "-0.01 3.09 3.09", "from_the_nearest_atom_with_the_most_spin_Å": 2.65, "neighbours": "6 Mg at 2.11 to 2.20 Å", "spin_on_each_atom": {"HSE06": 0.218, "DD-PBE0": 0.191, "r²SCAN": 0.202, "PBEsol": 0.142}, "spin_in_its_sphere_in_HSE06": {"s": 0.005, "p": 0.19}, "isotropic_a_MHz": {"HSE06": -11.8, "DD-PBE0": -13.0, "r²SCAN": -14.9, "PBEsol": -4.44}, "core's_part_of_a_in_HSE06_MHz": 15.2, "axial_b_MHz": {"HSE06": -17.9, "DD-PBE0": -16.0, "r²SCAN": -16.2, "PBEsol": -10.1}, "principal_values_in_HSE06_MHz": [-47.5, 6.1, 6.08], "axis_of_b_in_HSE06": "0.00 0.71 0.71", "quadrupole_coupling_eQVzz/h_MHz": {"HSE06": -4.29, "DD-PBE0": -3.81, "r²SCAN": -3.67, "PBEsol": -1.94}, "η_in_HSE06": 0.11}, {"nucleus": "¹⁷O", "count": 4, "place_Å": "2.19 1.03 -1.03", "from_the_nearest_atom_with_the_most_spin_Å": 3.15, "neighbours": "5 Mg at 2.04 to 2.12 Å and 1 Na at 2.19 Å", "spin_on_each_atom": {"HSE06": 0.033, "DD-PBE0": 0.024, "r²SCAN": 0.061, "PBEsol": 0.056}, "spin_in_its_sphere_in_HSE06": {"s": 0.001, "p": 0.03}, "isotropic_a_MHz": {"HSE06": -1.34, "DD-PBE0": -1.35, "r²SCAN": -3.19, "PBEsol": -0.58}, "core's_part_of_a_in_HSE06_MHz": 2.39, "axial_b_MHz": {"HSE06": -2.06, "DD-PBE0": -1.68, "r²SCAN": -2.96, "PBEsol": -2.23}, "principal_values_in_HSE06_MHz": [-5.47, 1.69, -0.26], "axis_of_b_in_HSE06": "0.91 0.30 -0.30", "quadrupole_coupling_eQVzz/h_MHz": {"HSE06": 0.94, "DD-PBE0": 0.99, "r²SCAN": 0.73, "PBEsol": 0.61}, "η_in_HSE06": 0.1}, {"nucleus": "²⁵Mg", "count": 4, "place_Å": "0.00 0.98 3.26", "from_the_nearest_atom_with_the_most_spin_Å": 2.05, "neighbours": "6 O at 2.03 to 2.12 Å", "spin_on_each_atom": {"HSE06": -0.004, "DD-PBE0": -0.004, "r²SCAN": -0.002, "PBEsol": -0.001}, "spin_in_its_sphere_in_HSE06": {"s": -0.002, "p": -0.001, "d": 0.001}, "isotropic_a_MHz": {"HSE06": 2.6, "DD-PBE0": 2.7, "r²SCAN": 1.79, "PBEsol": 1.26}, "axial_b_MHz": {"HSE06": -0.26, "DD-PBE0": -0.3, "r²SCAN": -0.19, "PBEsol": -0.12}, "principal_values_in_HSE06_MHz": [2.87, 2.86, 2.08], "axis_of_b_in_HSE06": "0.00 0.20 0.98", "quadrupole_coupling_eQVzz/h_MHz": {"HSE06": -2.52, "DD-PBE0": -2.56, "r²SCAN": -3.27, "PBEsol": -4.05}, "η_in_HSE06": 0.76}, {"nucleus": "²⁵Mg", "count": 4, "place_Å": "-2.17 -1.05 -1.05", "from_the_nearest_atom_with_the_most_spin_Å": 2.19, "neighbours": "6 O at 2.07 to 2.19 Å", "spin_on_each_atom": {"HSE06": -0.005, "DD-PBE0": -0.005, "r²SCAN": -0.005, "PBEsol": -0.002}, "spin_in_its_sphere_in_HSE06": {"s": -0.001, "p": -0.001}, "isotropic_a_MHz": {"HSE06": 0.96, "DD-PBE0": 0.9, "r²SCAN": 1.03, "PBEsol": 1.02}, "axial_b_MHz": {"HSE06": -0.1, "DD-PBE0": -0.11, "r²SCAN": -0.06, "PBEsol": -0.07}, "principal_values_in_HSE06_MHz": [1.1, 1.02, 0.76], "axis_of_b_in_HSE06": "0.99 -0.08 -0.08", "quadrupole_coupling_eQVzz/h_MHz": {"HSE06": 4.02, "DD-PBE0": 4.51, "r²SCAN": 2.94, "PBEsol": 2.24}, "η_in_HSE06": 0.18}, {"nucleus": "²⁵Mg", "count": 4, "place_Å": "0.00 3.14 5.29", "from_the_nearest_atom_with_the_most_spin_Å": 4.5, "neighbours": "6 O at 2.07 to 2.20 Å", "spin_on_each_atom": {"HSE06": 0.001, "DD-PBE0": 0.001, "r²SCAN": 0.001, "PBEsol": 0.001}, "isotropic_a_MHz": {"HSE06": 0.57, "DD-PBE0": 0.43, "r²SCAN": 0.55, "PBEsol": 0.39}, "axial_b_MHz": {"HSE06": -0.11, "DD-PBE0": -0.1, "r²SCAN": -0.1, "PBEsol": -0.07}, "principal_values_in_HSE06_MHz": [0.69, 0.67, 0.36], "axis_of_b_in_HSE06": "0.00 0.15 0.99", "quadrupole_coupling_eQVzz/h_MHz": {"HSE06": 3.56, "DD-PBE0": 3.43, "r²SCAN": 3.28, "PBEsol": 2.37}, "η_in_HSE06": 0.21}], "agreement_between_methods": {"about": "Each is against HSE06. The overlap is 1 − Σ|s − s′|/Σ(|s| + |s′|) over all atoms, and is 1 where their spins are the same. The counts and the mean are over the shells above that have a principal value of 5 MHz or more in HSE06, and the mean is of the changes' sizes, in the principal value whose axis lies nearest to that of HSE06's largest.", "DD-PBE0": {"overlap_of_the_atoms'_spins": 0.93, "shells_with_the_same_sign_of_a": "4 of 4", "same_strongest_shell": true, "mean_change_in_the_largest_principal_value_percent": 11}, "r²SCAN": {"overlap_of_the_atoms'_spins": 0.83, "shells_with_the_same_sign_of_a": "4 of 4", "same_strongest_shell": true, "mean_change_in_the_largest_principal_value_percent": 21}, "PBEsol": {"overlap_of_the_atoms'_spins": 0.64, "shells_with_the_same_sign_of_a": "4 of 4", "same_strongest_shell": true, "mean_change_in_the_largest_principal_value_percent": 38}}, "host_crystal": {"space_group": "Fm-3m", "primitive_cell_Å": ["2.1019 -2.1019 0.0000", "-2.1019 0.0000 -2.1019", "2.1019 2.1019 0.0000"], "supercell_matrix": [[1, 4, 5], [-1, -2, 3], [3, -2, -1]], "nearest_image_Å": 12.6}, "run_times": ["a rough start in PBEsol or PBEsol+U, an HSE06 relaxation, and the couplings in HSE06 and then in the three other methods, in VASP (160 atoms): 3,479 s on 16 vCPUs (AMD EPYC)."]}